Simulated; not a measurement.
{"formula": "ScMg5", "space_group": "P4/mmm", "property": "electric field gradients and quadrupole couplings", "method": {"name": "r²SCAN", "program": "dft", "known_error": "In our tests on 74 crystals, none a known magnet or with a U, 83 quadrupole couplings lay typically 10% from the measured ones, but small ones can be far off, and in four salts with nearly degenerate d orbitals Fe's Mössbauer splittings were mostly 1.6 to 3 times too large."}, "notes": ["The gradients are for atoms at rest. Vzz is the tensor's principal value of largest size. A coupling is the size of eQVzz/h, for the isotope's tabulated quadrupole moment Q (Stone, IAEA, INDC(NDS)-0833, 2021). A site's number counts its element's sites in the structure's order.", "The gradients are those of the magnetic state, whose order, uneven filling of the orbitals or slight distortion can give a site a gradient or an asymmetry that the structure's symmetry forbids. Where it makes a site's atoms differ, the largest is given. An NQR line leaves out the hyperfine field of that order, which would split it.", "The remaining notes are on the crystal's structure and ground state.", "r²SCAN can give a metal moments that are too large, or that the real one lacks, and can choose the wrong order."], "caution": "Some of these results are doubtful; see the notes after them.", "structure": {"cell": {"a": 3.354, "c": 12.156}, "sites": [["Sc", "1a", 0, 0, 0], ["Mg", "1d", 0.5, 0.5, 0.5], ["Mg", "2g", 0, 0, 0.3349], ["Mg", "2h", 0.5, 0.5, 0.1724]], "relaxed_in": "r²SCAN", "starting_structure": "a calculated one from the Alexandria database"}, "values": {"sites": {"Sc": {"Vzz_1e21_V_per_m2": 2.01, "asymmetry": 0.0, "Vzz_axis": "along c", "isotope": "45Sc", "quadrupole_coupling_size_MHz": 10.7, "highest_NQR_line_MHz": 2.29}, "Mg1": {"Vzz_1e21_V_per_m2": -0.01}, "Mg2": {"Vzz_1e21_V_per_m2": 0.12, "asymmetry": 0.0, "isotope": "25Mg", "quadrupole_coupling_size_MHz": 0.563, "highest_NQR_line_MHz": 0.169}, "Mg3": {"Vzz_1e21_V_per_m2": 0.11, "asymmetry": 0.0, "isotope": "25Mg", "quadrupole_coupling_size_MHz": 0.549, "highest_NQR_line_MHz": 0.165}}}, "ground_state": {"method": "r²SCAN", "program": "dft", "energy_above_hull_meV_per_atom": 5, "magnetic_order": "ferromagnetic", "kind_of_order_is_decided_in_this_method": false}, "notes_on_the_results": {"notes": ["At Mg1, Mg2 and Mg3, a coarser mesh of k-points may change the gradient by up to a quarter, or by 0.04 × 10²¹ V/m² where it is small.", "At Mg1 the asymmetry comes out as 0.00, and 25Mg's coupling and highest NQR line as 0.063 and 0.019 MHz. Only Vzz is given as a value, and it shows only that the gradient is near zero, since in a metal so small a one may be mostly the k-mesh's noise.", "The remaining notes are on the crystal's structure and ground state.", "The magnetic order is undecided, since the lowest states are too close to rank with confidence."]}, "run_times": {"this_property": ["r²SCAN single point with electric field gradients, 2 runs (6 atoms, spin-polarised): 22 s (1,350 k-points) and 37 s (2,890 k-points) on 16 vCPUs (AMD EPYC)."]}}